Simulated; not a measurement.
{"formula": "La4MgAg5", "space_group": "P4/mmm", "property": "orbital make-up of the electronic states", "method": {"name": "r²SCAN, with Löwdin's projections of the states", "program": "our DFT code", "known_error": "In our tests on 61 crystals, our DFT code and VASP agreed within 0.05 eV on a centre and 1 point on a share nine times in ten, but another choice of orbitals often changes a share by 10 to 60% of itself, and typically moves a centre by 0.1 eV, or by 0.3 for an early metal's d and 0.7 for a metal's p."}, "notes": ["Our DFT code projects the states on free atoms' orbitals, made orthogonal by Löwdin's method, and our own script averages over energy, so counts and shares are approximate.", "A shell's centre is the mean energy of the middle 80% of its filled states, over all its element's atoms, and its marks are the means around their 10% and 90% points. Its count includes its share of the bonds, so a formally empty shell has one too.", "Energies are from the Fermi level, and states are counted down to −12 eV, or −17 for La 5d. A shell may have gaps between its marks, so its centre is a mean and needn't be a level. Weight in a distant band can pull a mark far out, and the centre too.", "Densities of states are of both spins, and are converged to about 5%, except beside narrow peaks and in dips. Those at the Fermi level are averaged over about 0.1 eV, so beside a steep edge they take in its tail.", "The rest of the states lies in shells that aren't named, such as most elements' outer s, or in no orbital, as between the atoms. Most metals' empty p shells aren't projected on, so their neighbours' counts and shares take in part of that weight.", "The d shell of La is wide enough to take in part of the neighbours' states, so its weight in the filled states and at the Fermi level can be too high.", "The f shell of La is empty in the free atom, so its count is mixed in from other states, and its weight in the filled states and at the Fermi level depends much on the projection."], "structure": {"cell": {"a": 3.692, "c": 18.99}, "sites": [["La", "2g", 0, 0, 0.1858], ["La", "2g", 0, 0, 0.3954], ["Mg", "1a", 0, 0, 0], ["Ag", "1d", 0.5, 0.5, 0.5], ["Ag", "2h", 0.5, 0.5, 0.0773], ["Ag", "2h", 0.5, 0.5, 0.2906]], "relaxed_in": "r²SCAN", "starting_structure": "a calculated one from the Alexandria database"}, "values": {"filled_shells": {"La 5d": {"electrons_per_atom": 2.3, "centre_eV": -1.74, "lower_mark_eV": -5.0, "upper_mark_eV": -0.2}, "La 4f": {"electrons_per_atom": 0.1, "centre_eV": -1.53, "lower_mark_eV": -5.2, "upper_mark_eV": -0.1}, "Ag 4d": {"electrons_per_atom": 9.8, "centre_eV": -5.1, "lower_mark_eV": -5.5, "upper_mark_eV": -4.6}}, "states_at_the_fermi_level_per_eV_per_atom": 0.87, "mean_states_per_eV_per_atom_in_ranges_from_the_fermi_level": {"−1.5 to 0 eV": 0.55, "−0.3 to 0 eV": 0.76, "0 to 0.3 eV": 1.02, "0 to 1.5 eV": 1.12}, "shares_at_the_fermi_level_percent": {"La 5d": 66, "La 4f": 6, "Ag 4d": 4, "the rest": 24}, "states_at_the_fermi_level_per_eV_per_atom_of_its_element": {"La 5d": 1.43, "La 4f": 0.13, "Ag 4d": 0.078}}, "ground_state": {"method": "r²SCAN", "program": "our DFT code", "energy_above_hull_meV_per_atom": 60, "magnetic_order": "none"}, "notes_on_the_results": {"notes": ["Within 1.5 eV of the Fermi level the density of states, per eV and atom and averaged over about 0.1 eV, is highest (2.05) at the upper end of that range. Within 1.5 eV of the Fermi level it is lowest (0.21) at the lower end of that range."]}, "run_times": {"this_property": ["Our DFT code, r²SCAN single point with density of states (10 atoms, 300 k-points, 1,296-point k-mesh for the density of states): 30 s on 16 vCPUs (AMD EPYC)."]}}